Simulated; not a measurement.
{"film": "amorphous In–Zn oxide (In:Zn = 1:3)", "defect": "an added water molecule", "series": "Water molecules in amorphous In–Zn oxide (In:Zn = 1:3), from site to site", "method": "Plane-wave PAW DFT in our DFT code, at the one k-point (¼, ¼, ¼) and at the film's own fixed lattice. r²SCAN found the structures, with the middle of a smooth cutoff at 330 eV in the searches and then at 540 eV. HSE06, DD-PBE0 and HISS are single points at those structures, at 510 eV. DD-PBE0 has 1/ε∞ = 0.252 of exact exchange, by the film's calculated ε∞, and HISS is a double range-separated hybrid. An even number of electrons was relaxed without spin, and then tested for a lower magnetic state in r²SCAN, but not in the hybrids. \"HSE06, relaxed\" is no single point, but has each structure converged again in HSE06. At each charge DFT relaxed starting structures about the site. Where a first round of those gave a form of the wanted sort, with an even number of electrons, a learned potential proposed more. The lowest form of that sort was taken, which needn't be the lowest in the cell. Where hops were searched, it then settled, step by step, into any lower minimum that it reaches with its charge kept, either over less than 0.2 eV or, if that minimum is no hop away, by a way no higher than its lowest hop. The film wasn't annealed about it. Only the neutral molecule was searched, whole or split into two hydroxyls. For those, each H in turn was also tried on every O within 6 Å of the chosen one, so they needn't be neighbours. The first starts lay within about 3.5 Å of the chosen O, and were followed wherever they relaxed to. No dispersion correction was added, which would lower a molecule's energy in the film. Its turning and rattling are treated as harmonic vibrations, which is crude in a wide void. A formation energy counts from the free molecule at rest. The edges are from a 2×2×2 mesh through Γ. Electrons that spread over more than a quarter of the atoms are the band's, and give no value. Atoms' charges and spins, lengths and harmonic wavenumbers are r²SCAN's, the last with all but the defect's own atoms held. A free energy adds the ideal gases, those atoms' modes and an O₂'s spin states, less the chosen O's three modes for each O of the film that those atoms include or replace, and no other change in the film's vibrations or edges. To see whether the glass itself had relaxed, each of r²SCAN's forms was undone and relaxed, which can miss a gain. A form one hop away wasn't, and may include one. It's the end of a hop that was recorded, and others may end lower. In, Ga and Zn count as bonded to O, F or N within 2.65, 2.35 and 2.5 Å, and to Cl within 0.35 more. Two anions are bonded within 2.1 Å, or 2.3 with Cl. A metal's count of O leaves out an added O₂. Its bond to O is broken or made if it passes that length by 0.15 Å on both sides. Coordinates are in Å from the middle of the defect's anions, or from the O that has most of a lone hole, as are a form's distances to the chosen site and to other forms. The film's change leaves out any atom that is added or taken out, with its bonds.", "film's_making": "The film is modelled by 7 cubic, periodic and stoichiometric cells of 153 atoms, with no surface and no hydrogen of their own. A learned potential cooled each from a melt, at 30 K/ps from 1,900 to 700 K, at no pressure. Most compositions were cooled more slowly, but those like this one then tend to crystallise. 3 more of this film's cells were dropped for beginning to crystallise. r²SCAN relaxed the cells to zero pressure, though a cube keeps a shear stress of about 1 GPa, and aged them: it put a vacancy (neutral, and +2) or a proton at each O, or a hydride beside each metal atom, relaxed, undid that and relaxed again, and kept any form that was over 0.04 eV lower with no O–O or metal–metal bond. A wider search can still find lower ones. A sputtered or ALD film isn't made so, and its structure may differ.", "known_errors": "At 30 sites of ten such defects in three compositions, r²SCAN's search was repeated with up to twice the starts and other random shakes. Of their 55 forms, 51 kept their energy within 0.05 eV. The other four differed by 0.3 to 0.5 eV (20 to 35% of r²SCAN's mean gap), two each way, so a search can miss a lower form. In cells four times as large, relaxed again in r²SCAN at the lower cutoff and with no new search, 55 formation energies moved by 0.13 eV, and 39 levels by 0.12 (root mean squares; both about 9% of that gap). Those of charged added O, of two holes and of two trapped electrons moved by up to 0.5. At the same structures, 16 r²SCAN levels differed in VASP by 0.04 eV, and 47 formation energies by 0.08 (root mean squares; 3 and 6% of that gap).", "lab_check": "No energy or level of this defect in an amorphous film was compared with a measurement, so those and their trends with composition are unchecked. In crystals, the enthalpies of making Zn(OH)₂, GaOOH and In(OH)₃ from their metals' oxides and water vapour were compared with measured ones, at 298 K and with r²SCAN's harmonic modes. HSE06's were 20% off (0.14 eV for each H₂O; a root mean square), within our bar of 0.2 eV, DD-PBE0's 19%, HISS's 18% and r²SCAN's 6%. HSE06's changes between metals were off by 97% of the measured changes (0.2 eV), which misses our bar of 50%, mostly as it binds GaOOH's water too weakly. The other hybrids' were about as far off, and r²SCAN's by 25%.", "cell": {"atoms": "In18 Zn54 O81", "side_Å": 12.39, "film's_density_g/cm³": 6.03}, "site": "cell 3, site 72, an O that was chosen beside its cell's widest void", "cell's_gap_eV": {"r²SCAN": 0.96, "HSE06": 2.08, "DD-PBE0": 2.78, "HISS": 2.95, "HSE06, relaxed": 2.13}, "charges": [{"charge": "0", "starting_structures": "165", "it_is": "two hydroxyls", "its_anions": [{"atom": "O", "its_metals_(and_how_many_O_each_has)": "Zn at 2.01 Å (5 O), Zn at 2.04 Å (4 O), Zn at 2.06 Å (4 O)", "Bader_charge_e": -1.3}, {"atom": "O", "its_metals_(and_how_many_O_each_has)": "Zn at 2.04 Å (5 O), Zn at 2.08 Å (5 O), Zn at 2.09 Å (5 O)", "Bader_charge_e": -1.3}], "hydrogen": [{"nearest_O_Å": 1.005, "next_O_Å": 1.56, "between_those_O_Å": 2.55, "nearest_O's_metals": "Zn at 2.04 Å (5 O), Zn at 2.08 Å (5 O), Zn at 2.09 Å (5 O)", "other_H_Å": 3.201, "Bader_charge_e": 0.61}, {"nearest_O_Å": 1.007, "next_O_Å": 1.62, "between_those_O_Å": 2.62, "nearest_O's_metals": "Zn at 2.01 Å (5 O), Zn at 2.04 Å (4 O), Zn at 2.06 Å (4 O)", "other_H_Å": 3.201, "Bader_charge_e": 0.63}], "from_the_chosen_site_Å": 2.27, "film's_change": {"furthest_move": "O by 0.74 Å", "move_over_0.5_Å": "1 O", "bonds_broken": "1 Zn–O"}, "its_own_atoms'_wavenumbers_cm⁻¹": [2888, 2863, 1173, 1166, 1099, 1070, 418, 399, 389, 369, 343, 295], "formation_energy_eV": {"r²SCAN": -1.57, "HSE06": -1.33, "DD-PBE0": -1.35, "HISS": -1.53, "HSE06, relaxed": -1.32}, "to_add_for_a_free_energy_eV": {"against": "0.01 bar of H₂O", "100 °C": 0.86}, "lowest_form_of_the_other_sort": {"it_is": "a whole molecule", "its_anions": [{"atom": "O", "its_metals_(and_how_many_O_each_has)": "Zn at 2.04 Å (5 O), Zn at 2.08 Å (5 O)", "Bader_charge_e": -1.3}], "hydrogen": [{"nearest_O_Å": 1.072, "next_O_Å": 1.35, "between_those_O_Å": 2.39, "nearest_O's_metals": "Zn at 2.04 Å (5 O), Zn at 2.08 Å (5 O)", "other_H_Å": 1.598, "Bader_charge_e": 0.63}, {"nearest_O_Å": 1.065, "next_O_Å": 1.44, "between_those_O_Å": 2.49, "nearest_O's_metals": "Zn at 2.04 Å (5 O), Zn at 2.08 Å (5 O)", "other_H_Å": 1.598, "Bader_charge_e": 0.62}], "from_the_chosen_site_Å": 2.97, "film's_change": {"furthest_move": "O by 0.62 Å", "move_over_0.5_Å": "2 O", "bonds_broken": "1 Zn–O"}, "atoms_within_3.5_Å_xyz": "O 0.00 0.00 0.00; H 0.69 0.29 0.76; H 0.45 -0.95 -0.22; Zn -1.89 0.14 0.75; Zn 0.14 1.81 -1.01; O 1.41 -1.89 -0.38; O 1.62 0.42 1.84; O -1.54 2.04 -0.03; Zn 2.05 -0.73 -1.82; Zn 1.98 -1.48 1.48; O -2.44 -1.66 -0.28; O 1.90 2.33 -0.24; Zn 0.21 1.13 2.87; O -1.56 0.33 2.68; O 1.40 1.08 -2.60; Zn -1.95 -1.68 -2.25", "its_own_atoms'_wavenumbers_cm⁻¹": [2123, 1761, 1615, 1274, 1172, 1006, 522, 325, 238], "formation_energy_eV": {"r²SCAN": -0.37, "HSE06": -0.08, "DD-PBE0": -0.09, "HISS": -0.21}, "to_add_for_a_free_energy_eV": {"against": "0.01 bar of H₂O", "100 °C": 0.79}}}], "two_hydroxyls_over_the_whole_molecule_eV": {"r²SCAN": -1.2, "HSE06": -1.25, "DD-PBE0": -1.25, "HISS": -1.32}, "notes": ["In the form of the other sort, relaxing in HSE06 led to another structure, with a move of 0.4 Å, so that has no value."], "note_on_the_runs": "A run of rough relaxations has up to four, with the time of all and the steps of the longest.", "run_times": ["rough r²SCAN relaxations of a search, in our DFT code, 44 runs (153 to 156 atoms): 204 to 1,923 s each on 4 vCPUs (AMD EPYC, Intel Xeon).", "relaxations with a learned potential, and not DFT (156 atoms): 8 s on one shared H100.", "r²SCAN relaxation and single point, in our DFT code, 2 runs (156 atoms): 177 to 186 s each on 8 vCPUs (AMD EPYC).", "single points in HSE06, DD-PBE0, HISS, with the search for lower states, in our DFT code, 2 runs (156 atoms): 747 to 1,622 s each on 16 vCPUs (AMD EPYC, Intel Xeon).", "HSE06 relaxation and single point, in our DFT code, 2 runs (156 atoms): 630 to 969 s each on 16 vCPUs (AMD EPYC, Intel Xeon).", "r²SCAN force constants by finite differences, in our DFT code, 3 runs (153 to 156 atoms): 144 to 512 s each on 8 vCPUs (AMD EPYC).", "the molecule H₂O in each method, with its modes, in our DFT code (3 atoms): 567 s on 8 vCPUs (Intel Xeon).", "rough r²SCAN relaxations of a search, in our DFT code (153 atoms): 44 s on 8 vCPUs (AMD EPYC).", "r²SCAN relaxation and single point, in our DFT code (153 atoms): 11 s on one H200.", "single points in HSE06, DD-PBE0, HISS, with the search for lower states, in our DFT code (153 atoms): 33 s on one H200.", "HSE06 relaxation and single point, in our DFT code (153 atoms): 17 s on one H200.", "single points in r²SCAN, HSE06, DD-PBE0, HISS, with the search for lower states, in our DFT code (153 atoms): 92 s on one H200.", "single points in HSE06, with the search for lower states, in our DFT code (153 atoms): 29 s on one H200."]}